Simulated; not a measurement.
{"formula": "Bi2SeS2", "space_group": "Immm", "property": "electronic permittivity and Born charges", "method": {"name": "HSE06 perturbation theory, with the ions held, on the structure from r²SCAN+rVV10", "program": "dft", "known_error": "In our tests of HSE06 on 19 crystals without moments, the electronic permittivity was typically 2% from the measured one, and at worst 35% too low."}, "notes": ["Those differ slightly, which adds to the error of any difference between the runs, and can by itself fail a check.", "The indices and the reflectance, at normal incidence, hold well below the gap and above the vibrations, and the polarisability is by Clausius and Mossotti's relation. A single permittivity is a mean over directions, and the single index and the reflectance follow from the mean electronic permittivity. The principal indices are listed lowest first, and the birefringence is their spread.", "Tensors have x along a and y in the plane of a and b, and a Born tensor is that of the atom at its site's listed position, with a row for each direction of the field.", "The structure's stability wasn't tested in HSE06.", "The remaining notes are on the crystal's structure and ground state.", "The ground state's two gaps alone don't show whether spin–orbit coupling has inverted the bands.", "Without spin–orbit coupling, the gap in r²SCAN+rVV10 of a compound of Pb, Bi or Po can be far wider than the real one, as it is in PbTe and Bi₂Te₃.", "With spin–orbit coupling a gap in r²SCAN+rVV10 is usually too narrow, unless the bands are inverted, so it needn't be nearer the real one than the gap without."], "caution": "Some of these results are doubtful; see the notes after them.", "structure": {"cell": {"a": 4.083, "b": 5.559, "c": 12.976}, "sites": [["Bi", "4i", 0, 0, 0.1607], ["Se", "2b", 0, 0.5, 0.5], ["S", "4j", 0.5, 0, 0.3082]], "relaxed_in": "r²SCAN+rVV10", "starting_structure": "a calculated one from the Alexandria database"}, "values": {"electronic_permittivity": 14.0, "refractive_index": 3.74, "principal_refractive_indices": [3.403, 3.851, 3.933], "birefringence": 0.53, "reflectance_below_the_gap": 0.334, "electronic_polarisability_Å3_per_formula_unit": 28.6, "electronic_permittivity_tensor": [[15.5, 0, 0], [0, 14.8, 0], [0, 0, 11.6]], "born_charges_e": [{"site": "Bi", "mean": 6.58, "tensor": [[7.69, 0, 0], [0, 6.77, 0], [0, 0, 5.26]]}, {"site": "Se", "mean": -4.02, "tensor": [[-6.52, 0, 0], [0, -0.23, 0], [0, 0, -5.3]]}, {"site": "S", "mean": -4.57, "tensor": [[-4.43, 0, 0], [0, -6.66, 0], [0, 0, -2.62]]}]}, "ground_state": {"method": "r²SCAN+rVV10", "program": "dft", "energy_above_hull_meV_per_atom": 81, "magnetic_order": "none"}, "notes_on_the_results": {"notes": ["The field's first k-mesh was too coarse, so HSE06's response is from a finer one.", "Where the gap without exact exchange is narrow or closed, as it is here, HSE06's electronic permittivity can be far off. In our test on PbS, as HSE06 relaxed it, it was 24% too low.", "Spin–orbit coupling more than halves the gap in r²SCAN+rVV10, so these values, which leave it out, may be far off.", "The remaining notes are on the crystal's structure and ground state.", "Another structure of this formula, one built by analogy with a form of Bi₂Te₂Se, in space group R-3m, lies 39 meV per atom below the crystal."]}, "run_times": {"this_property": ["HSE06 single point (5 atoms, 48 k-points): 13 s on 16 vCPUs (AMD EPYC).", "HSE06 DFPT permittivity and Born charges with their ground state (5 atoms, 48 k-points): 12 min on 16 vCPUs (AMD EPYC).", "HSE06 DFPT permittivity and Born charges with their ground state (5 atoms, 243 k-points, 1,792-point k-mesh for the field's response in a reduced basis, 3,600-point k-mesh for the sum of the electric susceptibility, 18-point k-mesh for the exact exchange in that response): 20 min on 32 vCPUs (AMD EPYC).", "r²SCAN DFPT permittivity and Born charges with their ground state (5 atoms, 48 k-points): 66 s on 4 vCPUs (AMD EPYC).", "r²SCAN DFPT permittivity and Born charges with their ground state (5 atoms, 160 k-points, 1,960-point k-mesh for the density and further k-points of its own for the field's response): 86 s on 16 vCPUs (AMD EPYC).", "Together these used 14 vCPU-hours."]}}